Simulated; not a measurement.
{"material": "amorphous Si₆₁Al₂₇B₁₂ oxide", "nominal_atomic_percent": {"Al": 9.63, "B": 4.28, "O": 64.35, "Si": 21.75}, "how_its_cells_were_made": "The learned potential PET-MAD-S 1.6 cooled 6 melts of about 101 atoms (starting temperature 4400 to 4500 K) at 120 K/ps, with its pressure corrected to DFT's, to 45% of their starting temperature, and then to 300 K in a few ps. VASP, in r²SCAN+rVV10 without spin, then relaxed each glass's atoms and volume at 0 K. Springs kept the hot anions from pairing. So fast a quench leaves more disorder than a real glass has, and the composition may really crystallise or unmix.", "cell": "Number 1 of 6. One cell's values scatter about the glass's.", "atoms_in_the_cell": {"Al": 10, "B": 4, "O": 65, "Si": 22}, "structure": {"method": "A learned potential's quench, last relaxed in r²SCAN+rVV10 by our DFT code.", "cubic_cell_side_angstrom": 11.542, "positions_angstrom": {"Al": [[2.95, 0.75, 11.42], [8.92, 6.8, 6.03], [6.99, 3.17, 9.4], [8.64, 4.36, 3.25], [3.32, 2.34, 2.84], [8.84, 9.93, 9.7], [0.01, 3.39, 2.63], [1.12, 2.09, 4.7], [11.12, 5.17, 5.13], [9.52, 4.7, 7.97]], "B": [[4.03, 6.75, 3.64], [9.11, 1.21, 10.16], [10.91, 2.86, 9.32], [1.46, 7.47, 11.11]], "O": [[3.86, 6.49, 2.31], [5.89, 9.86, 6.53], [9.26, 9.1, 3.62], [0.33, 6.72, 5.41], [7.64, 7.67, 2.11], [3.35, 1.37, 1.45], [6.86, 8.36, 4.54], [4.93, 10.04, 4.0], [9.92, 8.12, 6.45], [9.52, 0.09, 2.78], [7.71, 4.47, 8.23], [2.47, 10.31, 4.69], [2.64, 2.99, 7.11], [10.38, 1.92, 10.32], [4.79, 3.48, 5.62], [3.67, 1.23, 9.89], [9.02, 1.3, 5.09], [4.91, 5.94, 11.53], [2.77, 7.72, 0.16], [0.57, 9.43, 6.11], [7.31, 10.91, 4.6], [3.54, 7.87, 4.24], [4.71, 5.82, 4.37], [9.2, 11.44, 10.35], [6.39, 1.71, 4.92], [0.53, 7.59, 7.92], [1.7, 3.12, 3.16], [9.77, 8.75, 10.43], [7.67, 9.75, 8.51], [11.41, 3.16, 0.95], [0.73, 3.82, 5.64], [7.5, 6.65, 11.32], [5.61, 11.33, 8.81], [1.21, 1.05, 11.34], [10.4, 9.69, 1.34], [4.9, 3.05, 3.1], [3.15, 10.52, 11.34], [7.15, 4.18, 4.25], [4.84, 8.55, 0.86], [0.56, 8.3, 0.07], [6.66, 4.16, 10.75], [5.61, 2.52, 8.63], [10.26, 3.15, 8.22], [1.29, 6.52, 10.17], [4.24, 1.05, 7.09], [8.37, 5.14, 1.76], [7.67, 6.84, 7.17], [2.91, 5.34, 6.13], [0.54, 3.26, 9.9], [5.46, 5.51, 6.95], [0.05, 10.3, 3.67], [3.01, 1.83, 4.74], [0.78, 0.57, 5.52], [1.13, 5.05, 8.01], [6.06, 6.29, 9.26], [8.09, 1.93, 9.79], [8.7, 6.59, 4.3], [2.89, 9.53, 2.28], [11.15, 1.98, 3.68], [10.4, 5.79, 9.02], [9.9, 7.1, 0.9], [9.76, 5.2, 6.3], [8.86, 2.66, 2.82], [7.43, 0.4, 7.01], [10.56, 4.59, 3.55]], "Si": [[7.55, 0.72, 5.44], [10.49, 8.48, 0.29], [6.73, 5.81, 7.89], [10.2, 10.17, 2.87], [3.45, 9.44, 3.8], [4.22, 7.04, 0.85], [0.38, 6.26, 8.81], [3.7, 2.21, 6.16], [6.63, 10.7, 7.73], [0.29, 2.3, 11.23], [0.91, 10.59, 5.04], [1.81, 4.34, 6.78], [6.33, 5.7, 10.74], [3.41, 9.36, 0.78], [4.74, 1.18, 8.71], [9.59, 1.48, 3.58], [5.96, 3.12, 4.27], [4.46, 5.14, 5.8], [6.21, 9.78, 4.94], [8.38, 6.58, 1.13], [8.13, 7.95, 3.61], [11.51, 7.96, 6.42]]}}, "density": {"method": "The volume that VASP's r²SCAN+rVV10 gave after the learned potential's quench.", "known_error": "It was 4% from the measured density (root mean square) in 45 oxide glasses and dense films.", "g_per_cm3": 2.13}, "thermal_conductivity": {"method": "Calculated by the harmonic theory of Allen and Feldman, in r²SCAN+rVV10 without spin, by our plane-wave PAW DFT code. That relaxed the cell's atoms again at its volume, to 0.003 eV/Å, and found its force constants by perturbation theory, at 500 eV and Γ. They were interpolated to 4×4×4 wavevectors, with the long-ranged forces of the Born charges. A mode's diffusivity sums its couplings to the others by the heat flux, and we gave that sum's delta function a Gaussian's standard deviation of 1.5 meV, which is four spacings of the lower half of the modes. The modes have Bose–Einstein statistics, and the structure is frozen at every temperature. Anharmonicity, the long free paths of sound waves, any electrons' heat and a film's interfaces are left out.", "known_error": "It usually reads low, and it failed its check on films. For about 55 bulk oxide glasses at room temperature, it gave a median 0.8 of the measured value, and 0.65 to 1.1 for eight in ten. About a quarter of those were measured as diffusivities, which we multiplied by our own heat capacities. For 19 oxide and nitride films the median was 0.8 too, but that range was 0.5 to 1.6, and it predicted the changes between one laboratory's films no better than assuming none. In–Zn and In–Ga–Zn oxides read 0.45 to 0.75, and no oxide of Hf or Zr could be checked. Other temperatures are nearly unchecked, and the cold values can be much lower still, as Si₃N₄'s was at 100 K.", "cautions": ["Some of these results are doubtful; see the notes after them."], "at_300_k_w_per_m_k": 0.811, "along_x_y_and_z_at_300_k_w_per_m_k": [0.86, 0.721, 0.853], "by_temperature_w_per_m_k": {"100 K": 0.413, "150 K": 0.566, "200 K": 0.674, "250 K": 0.752, "300 K": 0.811, "400 K": 0.892, "500 K": 0.943, "600 K": 0.976}, "notes_on_the_results": {"cautions": ["In this cell, some interpolated modes away from Γ are imaginary, and are left out."]}}, "dielectric_response": {"method": "Perturbation theory in r²SCAN+rVV10 by our DFT code, on a shifted 2×2×2 mesh, with the ions' part from the harmonic modes at Γ. One soft mode can dominate that part in a cell.", "known_error": "These weren't themselves checked against measurements. In 356 oxide cells both constants were a median 2% above those of a method in VASP, whose static constant erred by about 25% against measured oxides. That one was 1.6 to 1.8 times too high for five of nine films with much La or Zr, and only 0.4 to 0.6 of the four highest measured constants, those of Nb₂O₅, SrTa₂O₆, LaLuO₃ and a bismuth borate.", "electronic_dielectric_constant": 2.14, "static_dielectric_constant": 4.07, "mean_born_charges_e": {"Al": 2.61, "B": 2.18, "O": -1.59, "Si": 3.11}}, "run_times": ["r²SCAN+rVV10 relaxation, perturbation theory with a field and Allen–Feldman sums in our DFT code (101 atoms): 479 s on 16 vCPUs (AMD EPYC)."]}